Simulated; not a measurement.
{"formula": "Ta3VFe2", "space_group": "P4/mmm", "property": "magnetocrystalline anisotropy and orbital moments", "method": {"name": "r²SCAN with spin–orbit coupling, in the projected form, by second variation, summed by tetrahedra", "program": "dft", "known_error": "On 20 ferromagnetic metals in our tests, given their measured structures and orders, it had the measured easy direction for 16 and the anisotropy constant within a factor of two for 10, but another order can reverse its sign. r²SCAN has no unique form for spins that can tilt. On 60 random magnets with small cells, in the DFT code but with smearing, older PAW data and coarser k-meshes, the spin–orbit part in its multicollinear form, which we trust less, differed from the projected form's by a median of 21%, and had the other sign for 6. In the projected form, second variation came within 10% of self-consistent runs for 56 of the 58 of those that had both."}, "notes": ["In the calculated order, spins are opposed in all of the Fe–Fe pairs at 2.96 Å and in none at 3.08 Å. The real crystal's pattern can be another.", "With so heavy an element, second variation can be a third off a self-consistent result.", "The anisotropy is for 0 K, and includes the dipolar energy. We haven't tested the orbital moments against measurements.", "An element's sites are numbered as they come in the structure.", "The remaining notes are on the crystal's structure and ground state.", "r²SCAN puts the magnetic metals Cr, Fe and Co too low in energy beside many of their compounds, so one that has been made can seem unstable, most of all where that element is among its competing phases.", "r²SCAN can give a metal moments that are too large, or that the real one lacks, and can choose the wrong order."], "structure": {"cell": {"a": 3.082, "c": 9.347}, "sites": [["Ta", "1a", 0, 0, 0], ["Ta", "2g", 0, 0, 0.3261], ["V", "1d", 0.5, 0.5, 0.5], ["Fe", "2h", 0.5, 0.5, 0.1586]], "relaxed_in": "r²SCAN", "starting_structure": "a calculated one from the Alexandria database"}, "values": {"anisotropy_constant_MJ_per_m3": 10.1, "anisotropy_energy_meV_per_magnetic_atom": 1.9, "easy_axis": "c", "direction_is_clear_of_the_k_point_error": true, "orbital_moments_μB": {"spins along c": {"Ta2": 0.019, "V": -0.127, "Fe": 0.035}, "spins along a": {"Ta2": 0.006, "V": -0.089, "Fe": 0.033}}}, "ground_state": {"method": "r²SCAN", "program": "dft", "energy_above_hull_meV_per_atom": 60, "magnetic_order": "antiferromagnetic"}, "notes_on_the_results": {"notes": ["Spin–orbit coupling is added to the collinear state by second variation. In r²SCAN the spin moments within atomic spheres are Ta2 ±0.09, V ±1.16, Fe ±1.49 μB. The magnetic atoms are taken to be those of V and Fe.", "The easy axis is c. Spins at right angles to it, along a, cost 1.86 meV per magnetic atom more, so K = 10.08 MJ/m³, to within about 0.19 from the k-points and how they are summed.", "In meV per magnetic atom, the energy along a less that along c is made of +1.89 from spin–orbit coupling in second variation with smearing, −0.01 from removing the smearing and −0.02 from the dipolar fields between the atoms (without a sample's shape). Half the change in each element's spin–orbit energy is Ta +1.83, V −0.04, Fe −0.02. That splits what two elements cause together equally between them, and would add up to the first part if second order were exact.", "Orbital moments are means over a site's atoms, projected on orthogonalised (Löwdin) atomic orbitals, in second variation, and positive where parallel to the atom's spin.", "The dipolar part is summed over the spin density of the run without spin–orbit coupling. It leaves out each atom's field on itself, taking an atom to be all the points that lie nearest to it.", "In its projected form, r²SCAN sees the spin density only along the direction that is being tested, so a tilt of the spins away from that direction has no exchange field.", "The finest k-mesh has 1,936 points. The directions' energies are summed on it by tetrahedra, which have no smearing but converge more slowly with the k-mesh. The density, the spin and orbital moments and the elements' shares have a Gaussian smearing of 0.1 eV. The PAW data and the cutoff, of 561 eV, are the defaults of the DFT code."]}, "run_times": {"this_property": ["r²SCAN single point (12 atoms, 242 k-points, spin-polarised): 50 s on 4 vCPUs (Intel Xeon).", "NumPy and SciPy, dipolar sum over the spin density: 6 s on 4 vCPUs (Intel Xeon).", "r²SCAN single point with force-theorem magnetic anisotropy, continued from the converged state, 2 runs (12 atoms, 242 k-points, spin-polarised): 2.6 min and 7.2 min (1,936-point k-mesh for the non-self-consistent bands) on 4 vCPUs (Intel Xeon).", "Together these used 43 vCPU-minutes."]}}